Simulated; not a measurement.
{"formula": "Sr4Nb2O9", "space_group": "P6_3/m", "property": "point defect", "of": {"defect": "Cl on O's site", "site": ["O", "12i", 0.0826, 0.3501, 0.6032]}, "method": {"name": "HSE06 supercell at one k-point, with the atoms held where r²SCAN left them after a search in PBEsol, and corrected for its size", "program": "VASP 6.6.1, with our DFT code for the band gap and the permittivities, and pydefect 0.10.1 for the correction", "known_error": "Twenty donors' levels were 0.13 eV from measured ones on average, but the eight deeper than 0.1 eV were 0.3 off and the worst 1.2."}, "notes": ["Charges from +1 to −1 were calculated, in a supercell of 90 atoms whose images lie 10.2 Å apart. There, at one mean-value k-point, away from Γ, VASP relaxed ten defect structures with PBEsol, and then, with r²SCAN, the best at each charge that the defect held. A relaxation stops, often at its first step in the second functional, once it is predicted to gain under 4 meV more in the first or 8 meV in the second, and that gain is counted. One that runs out of steps may have up to 50 meV left. The size correction (after Kumagai and Oba) uses a static permittivity of 16.5 to 19.6 by axis. Of three sites it is on the one that is lowest at a charge of +1, by 0.02 and 0.67 eV in PBEsol. Its other charges were started only there, and on another site its levels may differ. Of the nine sites that O has, only three were calculated.", "Only the nearest neighbours are listed, so longer bonds may be left out.", "In such a compound of Nb, HSE06's gap may be too wide as well as too narrow, and the levels' depths err with it.", "The remaining notes are on the crystal's structure and ground state.", "In a wide-gap oxide of Ti, V, Nb, Ta, Mo or W, the gap in r²SCAN is typically 0 to 15% below the measured edge of absorption, by our tests."], "values": {"host_band_gap_eV": 5.42, "stable_charges": [1, 0, -1], "transition_levels": [{"charges": "+1/0", "above_valence_band_eV": 3.85, "below_conduction_band_eV": 1.56}, {"charges": "0/-1", "above_valence_band_eV": 4.32, "below_conduction_band_eV": 1.1}]}, "structure": {"cell": {"a": 5.883, "c": 15.692}, "sites": [["Sr", "2a", 0, 0, 0.25], ["Sr", "2b", 0, 0, 0], ["Sr", "4f", "1/3", "2/3", 0.1389], ["Nb", "4f", "1/3", "2/3", 0.6542], ["O", "6h", 0.448, 0.0374, 0.25], ["O", "12i", 0.0826, 0.3501, 0.6032]], "relaxed_in": "r²SCAN", "starting_structure": "a calculated one from the Materials Project"}, "ground_state": {"method": "r²SCAN", "program": "our DFT code", "energy_above_hull_meV_per_atom": 0, "magnetic_order": "none"}, "notes_on_the_results": {"notes": ["VASP then ran HSE06 on three of the defect's structures and on the perfect cell, with the atoms held. Those are the states that were stable in r²SCAN or might become so, and the hybrid hasn't tested any other charge. The valence-band top is the perfect cell's highest level, moved by r²SCAN's step from its k-point to the true top, and the gap of 5.4 eV is HSE06's by our DFT code.", "As the Fermi level rises through the gap, the defect's charge goes from +1 to 0, then −1. (+1/0) lies 3.85 eV above the valence-band top and 1.56 eV below the conduction-band bottom. (0/−1) lies 4.32 eV above the valence-band top and 1.10 eV below the conduction-band bottom.", "Counting from the valence-band top, the study from r²SCAN's energies, in the same gap, has (+1/0) at 3.90 eV; (0/−1) at 4.30 eV.", "At a charge of +1, it has 1 Nb at 2.61 Å, 4 Sr at 2.81 to 3.42 Å and 3 O at 2.95 to 3.18 Å, where O had 1 Nb at 1.88 Å, 2 Sr at 2.47 Å and 2 O at 2.95 Å, and lies 1.2 Å off the site. At a charge of 0, with one unpaired electron and 65% of the atoms' spin on one Nb, it has 1 Nb at 2.59 Å, 4 Sr at 2.81 to 3.45 Å and 3 O at 2.98 to 3.14 Å, where O had 1 Nb at 1.88 Å, 2 Sr at 2.47 Å and 2 O at 2.95 Å, and lies 1.2 Å off the site. At a charge of −1, it has 1 Nb at 2.61 Å, 4 Sr at 2.80 to 3.46 Å and 3 O at 2.97 to 3.16 Å, where O had 1 Nb at 1.88 Å, 2 Sr at 2.47 Å and 2 O at 2.95 Å, and lies 1.2 Å off the site.", "The remaining notes are on the crystal's structure and ground state.", "The crystal's relaxation began in space group P-1 with 30 atoms in the primitive cell, and ended within 0.03 Å of the higher symmetry of space group P6_3/m."]}, "run_times": {"this_property": ["Our DFT code, r²SCAN single point, 2 runs (30 atoms): 16 s (24 k-points) and 48 s (112 k-points) on 16 vCPUs (Intel Xeon).", "Our DFT code, HSE06 single point with band energies (30 atoms, 16 k-points, bands at 1 k-point): 4.0 min on 16 vCPUs (Intel Xeon).", "Our DFT code, r²SCAN single point with band energies (30 atoms, 50 k-points, bands at 4 k-points): 13 s on 16 vCPUs (Intel Xeon).", "Our DFT code, r²SCAN DFPT Γ-point phonons, permittivity and Born charges with their ground state (30 atoms, 24 k-points, 32-point k-mesh for the field's response in a reduced basis): 37 min on 16 vCPUs (Intel Xeon).", "pydefect, finite-size charge corrections, 11 runs: 2 to 3 s each on 4 vCPUs (AMD EPYC), summing to 25 s.", "Its runs, timed or not, include those on the perfect crystal, and the semilocal search for the defect's structures."]}}